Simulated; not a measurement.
{"formula": "V2Co3Ga3", "space_group": "Immm", "property": "magnetocrystalline anisotropy and orbital moments", "method": {"name": "r²SCAN with spin–orbit coupling, in the projected form, by second variation, summed by tetrahedra", "program": "dft", "known_error": "On 20 ferromagnetic metals in our tests, given their measured structures and orders, it had the measured easy direction for 16 and the anisotropy constant within a factor of two for 10, but another order can reverse its sign. r²SCAN has no unique form for spins that can tilt. On 60 random magnets with small cells, in the DFT code but with smearing, older PAW data and coarser k-meshes, the spin–orbit part in its multicollinear form, which we trust less, differed from the projected form's by a median of 21%, and had the other sign for 6. In the projected form, second variation came within 10% of self-consistent runs for 56 of the 58 of those that had both."}, "notes": ["The anisotropy is for 0 K, and includes the dipolar energy. We haven't tested the orbital moments against measurements.", "The remaining notes are on the crystal's structure and ground state.", "r²SCAN puts the magnetic metals Cr, Fe and Co too low in energy beside many of their compounds, so one that has been made can seem unstable, most of all where that element is among its competing phases.", "r²SCAN can give a metal moments that are too large, or that the real one lacks, and can choose the wrong order."], "values": {"anisotropy_constant_MJ_per_m3": 0.13, "anisotropy_energy_meV_per_magnetic_atom": 0.026, "easy_axis": "a", "hard_axis": "c", "direction_is_clear_of_the_k_point_error": true, "orbital_moments_μB": {"spins along a": {"V": -0.006, "Co1": 0.042, "Co2": 0.039}, "spins along b": {"V": 0.0, "Co1": 0.044, "Co2": 0.039}}}, "structure": {"cell": {"a": 2.974, "b": 3.976, "c": 16.39}, "sites": [["V", "4i", 0, 0, 0.2556], ["Co", "2a", 0, 0, 0], ["Co", "4j", 0.5, 0, 0.3782], ["Ga", "2c", 0.5, 0.5, 0], ["Ga", "4j", 0.5, 0, 0.1241]], "relaxed_in": "r²SCAN", "starting_structure": "a calculated one from the Alexandria database"}, "ground_state": {"method": "r²SCAN", "program": "dft", "energy_above_hull_meV_per_atom": 103, "magnetic_order": "antiferromagnetic"}, "notes_on_the_results": {"notes": ["In the calculated order, spins are opposed in all of the Co1–Co2 pairs at 2.82 Å and in none of the Co1–Co1 pairs at 2.97 Å. An element's sites are numbered as they come in the structure. The real crystal's pattern can be another.", "Spin–orbit coupling is added to the collinear state by second variation. In r²SCAN the spin moments within atomic spheres are V ±0.50, Co1 ±0.85, Co2 ±0.92 μB. The magnetic atoms are taken to be those of Co1 and Co2.", "The easiest direction is a. Spins along b cost 0.0264 meV per magnetic atom more, and along c, the hardest, 0.0546. The barrier between the first two is K = 0.131 MJ/m³, to within about 0.015 from the k-points and how they are summed.", "In meV per magnetic atom, the energy along b less that along a is made of +0.0207 from spin–orbit coupling in second variation with smearing, −0.0040 from removing the smearing and +0.0096 from the dipolar fields between the atoms (without a sample's shape). Half the change in each element's spin–orbit energy is V −0.0003, Co +0.0278, Ga −0.0060. That splits what two elements cause together equally between them, and would add up to the first part if second order were exact.", "Orbital moments are means over a site's atoms, projected on orthogonalised (Löwdin) atomic orbitals, in second variation, and positive where parallel to the atom's spin.", "The dipolar part is summed over the spin density of the run without spin–orbit coupling. It leaves out each atom's field on itself, taking an atom to be all the points that lie nearest to it. With touching spheres as the atoms, it would be +0.0091 meV per magnetic atom, in place of +0.0096.", "In its projected form, r²SCAN sees the spin density only along the direction that is being tested, so a tilt of the spins away from that direction has no exchange field.", "The finest k-mesh has 2,080 points. The directions' energies are summed on it by tetrahedra, which have no smearing but converge more slowly with the k-mesh. The density, the spin and orbital moments and the elements' shares have a Gaussian smearing of 0.1 eV. The PAW data and the cutoff, of 561 eV, are the defaults of the DFT code."]}, "run_times": {"this_property": ["r²SCAN single point (16 atoms, 260 k-points, spin-polarised): 30 s on 8 vCPUs (Intel Xeon).", "NumPy and SciPy, dipolar sum over the spin density: 4 s on 8 vCPUs (Intel Xeon).", "r²SCAN single point with force-theorem magnetic anisotropy, continued from the converged state (16 atoms, 260 k-points, 2,080-point k-mesh for the non-self-consistent bands, spin-polarised): 6.0 min on 8 vCPUs (Intel Xeon).", "Together these used 53 vCPU-minutes."]}}